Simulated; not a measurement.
{"formula": "YSc3Cu2", "space_group": "Pmc2_1", "property": "magnetic ground state among collinear orders", "method": {"name": "r²SCAN", "program": "dft", "known_error": "On metals with no moment on V to Ni or in an f shell in our tests, it told rightly whether a magnet has a net moment or is an antiferromagnet in 4 of 7, gave moments to 7 of 18 that have no magnetic order, and made weak magnets' moments several times too large. Its competing phases and elements may have used any of our builds. Put on one zero, their energies agreed within 0.13 meV per atom in nine of ten, but about one magnetic run in fifty ended in another state."}, "notes": ["The moments are spins alone, and a site's is that within a sphere whose radius is about 0.4 of its atom's shortest bond.", "A label such as Sc1 counts that element's sites, in the structure's order.", "The polarisation is averaged over about 0.1 eV.", "r²SCAN can give a metal moments that are too large, or that the real one lacks, and can choose the wrong order."], "caution": "Some of these results are doubtful; see the notes after them.", "structure": {"cell": {"a": 3.48, "b": 9.02, "c": 8.187}, "sites": [["Y", "2a", 0, 0.0845, 0], ["Sc", "2a", 0, 0.3011, 0.3541], ["Sc", "2b", 0.5, 0.2156, 0.6713], ["Sc", "2b", 0.5, 0.4246, 0.026], ["Cu", "2a", 0, 0.42, 0.7407], ["Cu", "2b", 0.5, 0.089, 0.2903]], "relaxed_in": "r²SCAN", "starting_structure": "a calculated one from the Alexandria database"}, "values": {"magnetic_order": "ferromagnetic", "kind_of_order_is_decided_in_this_method": false, "net_moment_μB_per_formula_unit": 1.66, "magnetisation_T": 0.15, "site_moments_μB": {"Y": 0.14, "Sc1": 0.17, "Sc2": 0.17, "Sc3": 0.26}, "spin_polarisation_at_fermi_level_percent": 39, "list_of_orders": [{"order": "parallel spins", "energy_meV_per_magnetic_atom": 0}, {"order": "spins opposed in all of the Sc1–Sc2 pairs at 4.93 Å and none at 5.20 Å (0.2 μB on only 2/3 of the Sc)", "energy_meV_per_magnetic_atom": 4.3}, {"order": "spins opposed in none of the Sc2–Sc3 pairs at 3.46 Å, none of the Sc3–Sc3 pairs at 4.31 Å, none of the Sc1–Sc2 pairs at 4.93 Å and all at 5.20 Å", "energy_meV_per_magnetic_atom": 4.9}]}, "ground_state": {"method": "r²SCAN", "program": "dft", "energy_above_hull_meV_per_atom": 62}, "notes_on_the_results": {"notes": ["By their coarse meshes of k-points, the list's energies can be several meV off.", "The magnetic order is undecided, since the lowest states are too close to rank with confidence. One of them has opposed spins and no net moment, and the values are for another.", "This is the lowest state found from 35 collinear starts. The list's distances and energies, per Y or Sc atom, are from rougher runs with fewer k-points, on the structure relaxed from parallel spins. With the two compared states relaxed and with the full k-points, the best other state lies 2.5 meV per Y or Sc atom higher. The list leaves out further states, from +7.7 up."]}}